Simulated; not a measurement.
{"formula": "Tl3ErSc2Se6", "space_group": "C2/m", "property": "relaxed structure and formation energy", "method": {"name": "r²SCAN+rVV10", "program": "our DFT code"}, "notes": ["A learned potential took the relaxation's first steps, and DFT finished it. No distortion of lower symmetry was looked for, except any that an order of spins or orbitals brings, so the crystal may be unstable against one.", "The values with spin–orbit coupling rest on a further run, with no atom moved. All the others leave it out. In our tests on six compounds, our DFT code and VASP differed by 0.01 eV per atom on average in the coupling's effect on the formation energy.", "The hull is built from a list of measured and predicted phases of these elements, in the same method. Most of those were relaxed by a learned potential and then loosely by DFT, which in a few left the potential's cell as it was.", "A label such as Tl1 counts that element's sites, in the structure's order.", "Our list of phases has no other structure of this formula, so none was compared.", "Er is calculated as trivalent, with its 4f electrons held in the core, so their moment and levels are left out. Its PAW file is pslibrary's, regenerated with an added f projector that was set by agreement with VASP.", "Holding 4f in the core leaves false steps in formation energy from one lanthanide to the next. The energy above the hull mostly cancels these steps. A frozen 4f shell overstates the lanthanides' contraction. In our r²SCAN tests against measured cells, insulators' volumes were typically 2% too large with Pr or Nd and 1 to 2% too small with Dy to Tm, against 0.5% too large with Y, La or Lu.", "Without spin–orbit coupling, a narrow gap in r²SCAN+rVV10 of a compound of Sb, Te, Hg or Tl can be too wide as well as too narrow.", "Its values with spin–orbit coupling are our DFT code's without it, plus the changes that VASP finds in r²SCAN, since our DFT code can't add it with our PAW files that hold 4f electrons in the core."], "values": {"formation_energy_eV_per_atom": -1.501, "energy_above_hull_meV_per_atom": 4, "band_gap_eV": 0.99, "gap_is_direct": false, "least_direct_gap_eV": 1.42, "density_g_per_cm3": 7.05, "volume_Å3_per_atom": 26.4, "magnetic_order_without_4f_moments": "none", "formation_energy_with_spin_orbit_eV_per_atom": -1.47, "band_gap_with_spin_orbit_eV": 0.91, "least_direct_gap_with_spin_orbit_eV": 1.29, "dimensions_of_bonding": 3, "is_polar": false, "nearest_neighbours_Å": {"Sc–Se": 2.72, "Er–Se": 2.81, "Tl–Se": 3.23}, "neighbours": {"Tl1": "6 Se (2 at 3.23 and 4 at 3.28 Å) [TlSe₆ octahedron, angles 74 to 106°]", "Tl2": "6 Se (2 at 3.23 and 4 at 3.28 Å)", "Er": "6 Se (2 at 2.81 and 4 at 2.82 Å) [ErSe₆ octahedron, angles 86 to 94°]", "Sc": "6 Se (2 at 2.72, 2 at 2.73 and 2 at 2.74 Å) [ScSe₆ octahedron, angles 86 to 92°]", "Se1": "2 Sc at 2.72 Å, 1 Er at 2.81 Å and 3 Tl (1 at 3.23 and 2 at 3.28 Å)", "Se2": "2 Sc at 2.73 and 2.74 Å, 1 Er at 2.82 Å and 3 Tl (1 at 3.23 and 2 at 3.28 Å)"}, "shortest_distances_of_other_pairs_Å": {"Tl–Tl": 3.91, "Er–Sc": 3.98, "Sc–Sc": 3.98}, "lowest_mixture_of_other_formulas": [{"formula": "TlScSe2", "space_group": "R-3m", "share_of_atoms": 0.667, "formation_energy_eV_per_atom": -1.457, "structure_is_from": "the Materials Project"}, {"formula": "TlErSe2", "space_group": "R-3m", "share_of_atoms": 0.333, "formation_energy_eV_per_atom": -1.601, "structure_is_from": "the Materials Project"}], "energy_above_that_mixture_meV_per_atom": 4}, "structure": {"cell": {"a": 6.905, "b": 11.953, "c": 8.013, "beta": 106.68}, "sites": [["Tl", "2a", 0, 0, 0], ["Tl", "4g", 0, 0.3366, 0], ["Er", "2d", 0, 0.5, 0.5], ["Sc", "4h", 0, 0.1668, 0.5], ["Se", "4i", 0.2222, 0, 0.6966], ["Se", "8j", 0.2381, 0.3283, 0.6995]], "relaxed_in": "r²SCAN+rVV10", "before_relaxation": {"source": "a calculated one from the Alexandria database", "space_group": "C2/m", "cell": {"a": 6.993, "b": 12.104, "c": 8.091, "beta": 106.75}, "sites": [["Tl", "2a", 0, 0, 0], ["Tl", "4g", 0, 0.3364, 0], ["Er", "2d", 0, 0.5, 0.5], ["Sc", "4h", 0, 0.1668, 0.5], ["Se", "4i", 0.2214, 0, 0.6954], ["Se", "8j", 0.2379, 0.3281, 0.698]]}}, "notes_on_the_results": {"notes": ["Through its 6 Se, each Tl shares edges with 6 Tl, 2 Er and 4 Sc, and corners with 2 Er and 4 Sc. Through its 6 Se, Er shares edges with 6 Tl and 6 Sc, and corners with 6 Tl. Through its 6 Se, Sc shares edges with 6 Tl, 3 Er and 3 Sc, and corners with 6 Tl.", "The formation energy is relative to hcp Tl, hcp Er (taken without spin, though weak 5d moments would lower that metal by about 20 meV per atom in r²SCAN with 4f frozen), hcp Sc (ferromagnetic in r²SCAN+rVV10, unlike the real metal; the moments lower that metal by about 40 meV per Sc atom) and trigonal Se.", "No moments survive from a start with parallel spins.", "The band gap is indirect, from the zone-boundary point k = (0, 0, 0.5) to the zone-boundary point k = (0, 1, 0.5). The least direct gap lies at the zone-boundary point k = (0, 0, 0.5). Here k is in the reciprocal axes of the conventional cell.", "In VASP's r²SCAN, the gap with spin–orbit coupling is 0.94 eV, against 1.02 eV without it."], "on_the_method": {"known_error": "On compounds with a large volume per atom in our tests, it missed measured formation enthalpies by 0.06 eV per atom and volumes by 1.7% on average. Its competing phases and elements may have used any of our builds. Put on one zero, their energies agreed within 0.13 meV per atom in nine of ten, but about one magnetic run in fifty ended in another state."}}, "run_times": {"relaxation_and_ground_state": ["The learned potential PET-OMat, first guess at the structure, which DFT may not use (12 atoms): 9 s on 4 vCPUs (Intel Xeon).", "Our DFT code, r²SCAN+rVV10 single point (12 atoms, 30 k-points, spin-polarised): 10 s on 4 vCPUs (AMD EPYC).", "Our DFT code, r²SCAN+rVV10 relaxation, 2 runs (12 atoms): 9 s (30 k-points, 5 steps) and 19 s (160 k-points, 3 steps) on 16 vCPUs (Intel Xeon).", "Our DFT code, r²SCAN+rVV10 single point with band energies, 2 runs (12 atoms, 30 k-points): 8 s (bands at 76 k-points) and 10 s (bands at 44 k-points) on 16 vCPUs (Intel Xeon).", "Our DFT code, r²SCAN+rVV10 single point with band energies (12 atoms, 30 k-points, bands at 10 k-points): 8 s on 4 vCPUs (AMD EPYC)."]}}